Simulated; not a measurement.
{"formula": "CaAg4In4", "space_group": "I4/m", "property": "electric field gradients and quadrupole couplings", "method": {"name": "r²SCAN", "program": "dft", "known_error": "In our tests on 74 crystals, 83 quadrupole couplings of various elements lay typically 10% from the measured ones, and within 25% four times in five, though small ones can be far off."}, "notes": ["The gradients are for atoms at rest. Vzz is the tensor's principal value of largest size. A coupling is the size of eQVzz/h, for the isotope's tabulated quadrupole moment Q (Stone, IAEA, INDC(NDS)-0833, 2021).", "Spin–orbit coupling is left out, which can move the gradients at and beside In. In our tests it moved some heavy elements' by next to nothing, and Bi's in Bi₂Se₃ by over half."], "caution": "Some of these results are doubtful; see the notes after them.", "structure": {"cell": {"a": 9.233, "c": 4.877}, "sites": [["Ca", "2a", 0, 0, 0], ["Ag", "8h", 0.3034, 0.4001, 0], ["In", "8h", 0.0994, 0.6364, 0]], "relaxed_in": "r²SCAN", "starting_structure": "a calculated one from the Alexandria database"}, "values": {"sites": {"Ca": {"Vzz_1e21_V_per_m2": -2.17, "asymmetry": 0.0, "isotope": "43Ca", "quadrupole_coupling_size_MHz": 2.14, "highest_NQR_line_MHz": 0.459}, "Ag": {"Vzz_1e21_V_per_m2": -4.2, "asymmetry": 0.05}, "In": {"Vzz_1e21_V_per_m2": -5.22, "asymmetry": 0.58, "Vzz_axis": "at right angles to c", "isotope": "115In", "quadrupole_coupling_size_MHz": 97.4, "highest_NQR_line_MHz": 15.8}}}, "ground_state": {"method": "r²SCAN", "program": "dft", "energy_above_hull_meV_per_atom": 114, "magnetic_order": "none"}, "notes_on_the_results": {"notes": ["By Löwdin's projections, In's p orbital along the axis of Vzz holds 0.80 electrons, and the two across it 0.69 each on average. These counts move charge from anions to cations, so they compare only between sites with like neighbours, and to about 0.03 electron. In our tests an imbalance of under 0.2 electron followed the gradient poorly.", "At Ca and Ag, a coarser mesh of k-points may change the gradient by up to a quarter, or by 0.04 × 10²¹ V/m² where it is small."]}, "run_times": {"this_property": ["r²SCAN single point with electric field gradients, 2 runs (9 atoms): 10 s (1,029 k-points) and 29 s (2,187 k-points) on 16 vCPUs (Intel Xeon).", "r²SCAN single point (9 atoms, 500 k-points): 53 s on 4 vCPUs (Intel Xeon).", "Together these used 14 vCPU-minutes."]}}